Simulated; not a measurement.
{"formula": "K2Ti2S5", "space_group": "C2/c", "property": "band gap", "method": {"name": "HSE06, without phonons or spin–orbit coupling, but for the values that name the coupling", "program": "dft", "known_error": "In our tests on 150 semiconductors to which it gave 1 to 4 eV, HSE06 missed the measured gap by 0.3 eV on average, and was up to about 1 eV too narrow in ionic ones."}, "notes": ["Coordinates of k are in the reciprocal axes of the conventional cell."], "values": {"band_gap_eV": 2.17, "gap_type": "indirect", "valence_top_at": "Γ", "conduction_bottom_at": "zone-boundary point k = (1, 0, 0)", "least_direct_gap_eV": 2.39, "least_direct_gap_at": "zone-boundary point k = (1, 0, 0)", "band_gap_with_spin_orbit_eV": 2.17}, "structure": {"cell": {"a": 10.448, "b": 7.449, "c": 11.816, "beta": 108.03}, "sites": [["K", "8f", 0.2135, 0.161, 0.3122], ["Ti", "8f", 0.0959, 0.3478, 0.9414], ["S", "4e", 0, 0.787, 0.25], ["S", "8f", 0.0165, 0.3738, 0.1078], ["S", "8f", 0.1934, 0.0558, 0.0352]], "relaxed_in": "r²SCAN", "starting_structure": "a calculated one from the Open Quantum Materials Database"}, "ground_state": {"method": "r²SCAN", "program": "dft", "energy_above_hull_meV_per_atom": 26, "band_gap_eV": 1.49, "magnetic_order": "none"}, "notes_on_the_results": {"notes": ["Spin–orbit coupling doesn't change the gap in r²SCAN on this structure, and so is taken not to change HSE06's."]}, "run_times": {"this_property": ["HSE06 single point with band energies (18 atoms, 42 k-points, bands at 6 k-points): 34 s on 32 vCPUs (Intel Xeon).", "r²SCAN+SOC single point with band energies (18 atoms, 24 k-points, with a search for the band edges over many further k-points): 38 s on 16 vCPUs (Intel Xeon).", "Together these used 28 vCPU-minutes.", "Of these, the runs added for a study of the band edges with spin–orbit coupling (methods run: r²SCAN+SOC) used 10 vCPU-minutes.", "A calculation may also rest on runs that weren't added for it."]}}